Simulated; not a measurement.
{"series": "insertion in a surface bond, as the crystal changes (reaction: SiH₂(g) + Cl* → SiH₂Cl*; face: (111); cover of the other sites: Cl)", "what_changes": "the crystal", "about": "These values are gathered from the members' own records, and the series may have further members that aren't given here. A pair of members is compared in the methods that have both. The methods disagree on it if two put it in opposite orders, each by more than any stated margin, and it's otherwise too close to tell if one is within that margin. Signs are counted likewise. A percentage is null where the mean size is within the margin. Agreement between methods doesn't show that they're right.", "quantities": [{"quantity": "the adsorption energy, in eV", "methods_and_checks": ["Plane-wave PAW DFT on slabs in the DFT code, with no zero-point terms. A learned potential proposed the structures, r²SCAN+rVV10 converged them, and any other method is a single point on those. This sort of step hasn't been checked against measurements. Where 17 of our saddles' energies from the gas were set against experiments, mostly for small molecules on silicon and metals, r²SCAN+rVV10 was off by 0.38 eV on average (70% of their mean size), and too low in 16. On the same structures the error was 0.30 eV (55%) in rev-vdW-DF2, 0.28 eV (51%) in RPBE. RPBE has no dispersion term, so can put a state that dispersion binds, as it does a large adsorbed molecule, far too high. The methods' agreement is therefore also counted without it."], "members": [{"member": "Ge, at a surface Ge atom", "note": "Its own record lists a doubt. Its barrier is out of a deeper well, in which a bond has already changed.", "r²SCAN+rVV10": -0.42, "HSE06-D3(BJ)": -0.45, "rev-vdW-DF2": -0.45, "RPBE": -0.03}, {"member": "Si, at a surface Si atom", "note": "Its own record lists a doubt. Its barrier is out of a deeper well, in which a bond has already changed.", "r²SCAN+rVV10": -0.71, "HSE06-D3(BJ)": -0.85, "rev-vdW-DF2": -0.67, "RPBE": 0.08}], "agreement": {"margin": 0.03, "all methods but RPBE": {"on_each_member's_sign": {"agree": 2, "disagree": 0}, "on_each_pair's_order": {"agree": 1, "disagree": 0}}, "all methods": {"on_each_member's_sign": {"agree": 0, "disagree": 1, "too_close_to_tell": 1}, "on_each_pair's_order": {"agree": 0, "disagree": 1}}, "HSE06-D3(BJ) against r²SCAN+rVV10": {"on_each_member's_sign": {"agree": 2, "disagree": 0}, "on_each_pair's_order": {"agree": 1, "disagree": 0}, "mean_difference": -0.085, "mean_absolute_difference_as_percent_of_the_mean_size": 15.0, "mean_absolute_difference_in_changes_between_members_as_percent_of_their_mean_size": 37.9}, "rev-vdW-DF2 against r²SCAN+rVV10": {"on_each_member's_sign": {"agree": 2, "disagree": 0}, "on_each_pair's_order": {"agree": 1, "disagree": 0}, "mean_difference": 0.005, "mean_absolute_difference_as_percent_of_the_mean_size": 6.2, "mean_absolute_difference_in_changes_between_members_as_percent_of_their_mean_size": 24.1}, "RPBE against r²SCAN+rVV10": {"on_each_member's_sign": {"agree": 0, "disagree": 1, "too_close_to_tell": 1}, "on_each_pair's_order": {"agree": 0, "disagree": 1}, "mean_difference": 0.59, "mean_absolute_difference_as_percent_of_the_mean_size": 104.4, "mean_absolute_difference_in_changes_between_members_as_percent_of_their_mean_size": 137.9}}}]}